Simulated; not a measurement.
{"formula": "Sr2CaMoN4", "space_group": "Pmn2_1", "property": "Bader charges", "method": {"name": "r²SCAN, with Bader's analysis of the density", "program": "our DFT code", "known_error": "In our tests on over 100 crystals, our DFT code's and VASP's mean charges of an element differed by 0.01 e in the median, and by about 0.3 e at most, in perchlorates, where our DFT code's match a calculation with all the electrons."}, "notes": ["Sites are numbered by element in the order of the structure's list, and are given only where an element's atoms differ by 0.05 e or more.", "A Bader charge is not an oxidation state: in a salt it's usually smaller, and in an alloy it also counts how the atoms share the space.", "Our own script averages the atoms' charges, and gives any maximum of the density on a bond between two like atoms of a non-metal or metalloid to those atoms.", "The remaining notes are on the crystal's structure and ground state.", "The gap in r²SCAN is typically 20 to 30% too narrow, by our tests."], "structure": {"cell": {"a": 7.679, "b": 6.891, "c": 5.567}, "sites": [["Sr", "4b", 0.2437, 0.1753, 0], ["Ca", "2a", 0, 0.3581, 0.4923], ["Mo", "2a", 0, 0.6703, 0.9641], ["N", "2a", 0, 0.411, 0.0662], ["N", "2a", 0, 0.6623, 0.6357], ["N", "4b", 0.2098, 0.8035, 0.0379]], "relaxed_in": "r²SCAN", "starting_structure": "a calculated one from the Alexandria database"}, "values": {"mean_charges_e": {"Sr": 1.47, "Ca": 1.49, "Mo": 2.17, "N": -1.65}, "charges_of_unlike_sites_e": {"N1": -1.66, "N2": -1.57, "N3": -1.69}, "mean_basin_volumes_Å3": {"Sr": 19.3, "Ca": 14.3, "Mo": 12.6, "N": 20.5}}, "ground_state": {"method": "r²SCAN", "program": "our DFT code", "energy_above_hull_meV_per_atom": 67, "magnetic_order": "none"}, "run_times": {"this_property": ["Our DFT code, r²SCAN single point with Bader charges (16 atoms, 144 k-points): 41 s on 4 vCPUs (AMD EPYC)."]}}